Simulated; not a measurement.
{"formula": "Cs2FeAlSe4", "space_group": "C2", "property": "band gap", "method": {"name": "HSE06, without phonons or spin–orbit coupling", "program": "dft", "known_error": "In our tests on 44 magnetic insulators of 3d metals, HSE06 missed the measured gap, mostly an edge of absorption, by 0.7 eV on average, and was usually too wide."}, "notes": ["Whether the gap is direct is judged in the zone of the magnetic cell, which is twice as large as the crystal's primitive cell and folds its bands.", "HSE06 can open a false gap in a magnetic chalcogenide, pnictide or intermetallic compound of V, Cr, Fe, Co or Ni that is really a metal, or make a real gap far too wide: in one of our tests three times the measured one.", "The remaining notes are on the crystal's structure and ground state.", "r²SCAN+rVV10 can choose the wrong magnetic order, or give one to a crystal that really has none."], "structure": {"cell": {"a": 7.626, "b": 12.582, "c": 5.972, "beta": 112.9}, "sites": [["Cs", "2a", 0, 0, 0], ["Cs", "2b", 0, 0.2869, 0.5], ["Fe", "2a", 0, 0.6414, 0], ["Al", "2b", 0, 0.6463, 0.5], ["Se", "4c", 0.1887, 0.5386, 0.3494], ["Se", "4c", 0.1888, 0.7493, 0.8461]], "relaxed_in": "r²SCAN+rVV10", "starting_structure": "a calculated one from the Open Quantum Materials Database"}, "values": {"band_gap_eV": 2.45, "gap_type": "indirect", "least_direct_gap_eV": 2.5}, "ground_state": {"method": "r²SCAN+rVV10", "program": "dft", "energy_above_hull_meV_per_atom": 41, "band_gap_eV": 1.46, "magnetic_order": "antiferromagnetic"}, "run_times": {"this_property": ["HSE06 single point with band energies (16 atoms, 18 k-points, bands at 8 k-points, spin-polarised): 2.3 min on 16 vCPUs (Intel Xeon)."]}}